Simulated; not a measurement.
{"formula": "LaCO", "space_group": "C2/m", "property": "barrier to an ion's migration", "of": {"ion": "O", "charge": -2, "mechanism": "vacancy", "path": "the easiest"}, "method": {"name": "r²SCAN in a supercell, on paths from nudged elastic bands in the learned potential PET-MAD", "program": "The DFT code, with UPET 0.3.1 and ASE 3.30 for the paths", "known_error": "For doubly charged ions in crystals without moments we have compared only four barriers with measurements, which plain r²SCAN missed by 0.1 to 0.3 eV, three of them too low."}, "notes": ["The barrier is the least energy, above the lowest form of one isolated vacancy, at which the hops that were found join into an endless path. The energy to make the vacancy, its binding to other defects, and zero-point motion are left out.", "The supercell has 48 atoms and repeats every 9.7 Å, with the crystal's lattice held. The vacancy is made by removing O²⁻, against a uniform background charge, so no polaron goes with it.", "The potential's own figures and the size corrections come from structures that the learned potential PET-MAD relaxed and DFT didn't. The potential was trained on r²SCAN, and has no notion of charge.", "Each energy has its own size correction, for the strain between the defect and its periodic copies, which the potential finds in a cell of 288 atoms. By a sum over point charges, the charge's interaction with its copies makes the barrier too high by about 0.6 eV divided by the static permittivity, which wasn't calculated.", "The search follows a limited number of forms and hops, and can miss a lower path.", "Fixed settings of the search for hops, unless a run says otherwise: BFGS relaxes the defect's forms to 0.015 eV/Å or for 150 steps, whichever comes first. Each hop is first relaxed halfway along, in up to 5 of the roomiest ways past the atoms in between. Only hops that may bear on a barrier, and a few more, get a band, by one of those ways. Another way gets one only if its middle lies below that band's top, so a lower way can be missed. A band starts with 5 to 9 images between its ends, and has springs of 1 eV/Å² and the improved tangent. FIRE moves it to 0.3 eV/Å or for 25 steps, and then, with its top image climbing and looser limits for the others, to 0.04 eV/Å or for 80 steps. A band that passes a resting place is split there. A top image that hasn't settled is then moved on its own, by BFGS. A hop is given up if its ends relax to other places, if over 0.12 eV/Å is left on its top image, or if an atom jumps over 2.2 Å between images. In a larger cell BFGS relaxes each form and saddle to 0.01 eV/Å or for 110 steps, with a saddle kept from moving along its unstable mode, or along its band if none is found. It counts as lost there if its fastest atom's distance to one of its 4 nearest neighbours changes by over 0.3 Å. Any band still running 120 minutes into the search is stopped, and so is any relaxation at 180 minutes.", "Fixed settings of the denser bands in PET-MAD: up to 12 hops that still have no saddle, and may decide the easiest path or the barrier that was asked for, get such bands from two starts, and keep the lower. Those have 7 to 35 images between their ends, whatever number the run has set, and springs of 5 eV/Å². FIRE moves them whole for up to 250 steps, and only then do their top images climb, by BFGS. They are given up 220 minutes into the search, and in this potential the search's other two limits on time are 180 minutes longer than usual.", "Fixed settings of DFT's correction of a hop: it takes up to 10 quasi-Newton steps, which start from the potential's force constants and move no atom over 0.2 Å. They end once the next is predicted to change the energy by under 0.02 eV, or 0.06 after the last that is allowed, and that change is added. A saddle whose first forces reach 0.15 eV/Å (rms) is also tested by a step off it, if any step is left.", "The remaining notes are on the crystal's structure and ground state.", "The gap in r²SCAN is typically 20 to 30% too narrow, by our tests."], "structure": {"cell": {"a": 7.087, "b": 4.003, "c": 7.351, "beta": 95.47}, "sites": [["La", "4i", 0.184, 0, 0.2077], ["C", "4i", 0.4594, 0, 0.5718], ["O", "4i", 0.1524, 0, 0.8794]], "relaxed_in": "r²SCAN", "starting_structure": "a calculated one from the Materials Project"}, "values": {"barrier_eV": 0.54, "path_crosses_the_crystal": "along b", "hops_calculated_in_DFT": [{"between": "two O sites", "length_Å": 2.93, "saddle_above_the_lowest_form_eV": 0.54}], "neighbours_of_the_moving_ion": {"at_the_limiting_saddle": "2 La at 2.23 Å and 4 O at 3.15 to 3.23 Å", "nearest_other_atom_there": "La at 3.50 Å", "nearest_La_there_had_they_not_moved": "1.92 Å", "nearest_La_when_it_is_on_its_lattice_site": "4 at 2.42 Å"}, "size_correction_in_the_barrier_eV": 0.03, "by_the_learned_potential_alone": {"barrier_eV": 0.51, "energies_along_the_limiting_hop_without_size_correction_eV": [0.0, 0.13, 0.36, 0.49, 0.33, 0.11, 0.01], "limiting_hop_bows_by_Å": 0.0}}, "ground_state": {"method": "r²SCAN", "program": "dft", "energy_above_hull_meV_per_atom": 34, "magnetic_order": "none"}, "notes_on_the_results": {"notes": ["On the potential's vacancy and saddle, r²SCAN found forces of 0.23 eV/Å (rms). Relaxing them in r²SCAN moved atoms by up to 0.07 Å. That took 3 steps for the vacancy and 3 steps for the saddle.", "Of 8 candidate hops, the potential has a finished band for each. With no correction for the cell's size, it has the limiting hop's top at 0.49 eV. The lowest hops that this calculation left to the potential are one of 2.92 Å in the ac plane, with its top at 0.82 eV; one of 4.00 Å along b, at 1.86 eV; one of 4.07 Å along ⟨110⟩, at 1.93 eV.", "Joining hops into one network in all three directions takes 4.84 eV without a size correction, by a calculation that rests partly on structures which only the potential relaxed. The search tries no hop longer than 6.3 Å, and the 4.84 eV hop is nearly that long, so it may have missed a lower path.", "In the supercell the potential has 0.49 eV for the saddle that limits its own easiest path, and on the same structures, with no atom moved, a second potential, PET-OMat, has 0.57 eV."]}, "run_times": {"this_property": ["The learned potential PET-MAD, relaxations and nudged elastic bands for a vacancy's hops, then single points of the smaller cell in PET-OMat (47 atoms, at least 8 paths, minima and saddles relaxed again with 287 atoms): 3.6 min on 16 vCPUs (Intel Xeon).", "The learned potential PET-MAD, finite-difference Hessian to precondition DFT's steps, 2 runs (47 atoms): 46 to 52 s each on 4 vCPUs (AMD EPYC).", "r²SCAN single point, 9 runs (47 atoms, 1 k-point, charged cell): 13 to 18 s each on 4 vCPUs (AMD EPYC), summing to 2.3 min.", "Together these used 74 vCPU-minutes."]}}